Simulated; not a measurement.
{"formula": "Hf2ON2", "space_group": "P1", "property": "relaxed structure and formation energy", "method": {"name": "r²SCAN", "program": "dft", "known_error": "On compounds other than oxides and halides in our tests, it missed measured formation enthalpies by 0.06 eV per atom and volumes by 1.6% on average. Its competing phases and elements may have used any of our builds. Put on one zero, their energies agreed within 0.13 meV per atom in nine of ten, but about one magnetic run in fifty ended in another state."}, "notes": ["A learned potential took the relaxation's first steps, and DFT finished it. No distortion of lower symmetry was looked for, except any that an order of spins or orbitals brings, so the crystal may be unstable against one.", "The values with spin–orbit coupling rest on a further run, with no atom moved. All the others leave it out.", "The hull is built from a list of measured and predicted phases of these elements, in the same method. Most of those were relaxed by a learned potential and then loosely by DFT, which in a few left the potential's cell as it was.", "In our tests the cohesive energies of 22 transition metals missed by 0.4 eV per atom on average, and a compound carries its elements' errors in proportion.", "A label such as Hf1 counts that element's sites, in the structure's order.", "The formation energy is relative to hcp Hf, O₂ molecules and N₂ molecules.", "The gap in r²SCAN is typically 20 to 30% too narrow, by our tests."], "structure": {"cell": {"a": 8.687, "b": 8.694, "c": 8.712, "alpha": 109.42, "beta": 109.42, "gamma": 109.42}, "sites": [["Hf", "1a", 0, 0, 0], ["Hf", "1a", 0.004, 0.5007, 0.4923], ["Hf", "1a", 0.0421, 0.7842, 0.3203], ["Hf", "1a", 0.2206, 0.749, 0.043], ["Hf", "1a", 0.2471, 0.0381, 0.7791], ["Hf", "1a", 0.2557, 0.5307, 0.2738], ["Hf", "1a", 0.2832, 0.314, 0.5338], ["Hf", "1a", 0.4686, 0.2917, 0.249], ["Hf", "1a", 0.5013, 0.0687, 0.569], ["Hf", "1a", 0.509, 0.5634, 0.0704], ["Hf", "1a", 0.5479, 0.7825, 0.819], ["Hf", "1a", 0.7268, 0.2555, 0.0317], ["Hf", "1a", 0.7566, 0.5425, 0.7957], ["Hf", "1a", 0.7684, 0.0332, 0.2854], ["Hf", "1a", 0.7946, 0.8158, 0.5346], ["Hf", "1a", 0.9748, 0.2852, 0.7534], ["O", "1a", 0.2705, 0.9966, 0.0204], ["O", "1a", 0.2893, 0.5876, 0.5603], ["O", "1a", 0.4773, 0.9791, 0.7639], ["O", "1a", 0.483, 0.8156, 0.0492], ["O", "1a", 0.5353, 0.2933, 0.5094], ["O", "1a", 0.7085, 0.023, 0.507], ["O", "1a", 0.72, 0.2742, 0.3057], ["O", "1a", 0.9921, 0.5466, 0.7486], ["N", "1a", 0.0197, 0.7613, 0.5635], ["N", "1a", 0.0268, 0.2648, 0.5222], ["N", "1a", 0.0289, 0.0813, 0.7962], ["N", "1a", 0.2137, 0.2598, 0.254], ["N", "1a", 0.2224, 0.4932, 0.0099], ["N", "1a", 0.2514, 0.0724, 0.5505], ["N", "1a", 0.3091, 0.8095, 0.3202], ["N", "1a", 0.4968, 0.3026, 0.0136], ["N", "1a", 0.5139, 0.5239, 0.8157], ["N", "1a", 0.5292, 0.5662, 0.3316], ["N", "1a", 0.7394, 0.7586, 0.7362], ["N", "1a", 0.764, 0.3015, 0.8239], ["N", "1a", 0.7902, 0.7992, 0.2721], ["N", "1a", 0.7951, 0.0449, 0.0561], ["N", "1a", 0.9824, 0.4974, 0.2418], ["N", "1a", 0.9846, 0.771, 0.0541]], "relaxed_in": "r²SCAN", "before_relaxation": {"source": "a calculated one from the Materials Project", "space_group": "P1", "cell": {"a": 8.656, "b": 8.664, "c": 8.681, "alpha": 109.42, "beta": 109.42, "gamma": 109.42}, "sites": [["Hf", "1a", 0, 0, 0], ["Hf", "1a", 0.0039, 0.5005, 0.4923], ["Hf", "1a", 0.0424, 0.7845, 0.3207], ["Hf", "1a", 0.2203, 0.7491, 0.0429], ["Hf", "1a", 0.2474, 0.0381, 0.7795], ["Hf", "1a", 0.2559, 0.5312, 0.2743], ["Hf", "1a", 0.2835, 0.3145, 0.5339], ["Hf", "1a", 0.4684, 0.2918, 0.2489], ["Hf", "1a", 0.5015, 0.0694, 0.5695], ["Hf", "1a", 0.509, 0.5639, 0.0707], ["Hf", "1a", 0.5479, 0.7827, 0.8194], ["Hf", "1a", 0.7266, 0.2555, 0.0319], ["Hf", "1a", 0.7566, 0.5426, 0.7953], ["Hf", "1a", 0.7677, 0.0334, 0.2856], ["Hf", "1a", 0.7949, 0.8164, 0.5347], ["Hf", "1a", 0.9747, 0.2854, 0.7534], ["O", "1a", 0.2701, 0.9966, 0.0206], ["O", "1a", 0.2894, 0.5875, 0.5607], ["O", "1a", 0.4776, 0.9796, 0.7646], ["O", "1a", 0.4828, 0.8154, 0.0494], ["O", "1a", 0.5348, 0.2935, 0.5093], ["O", "1a", 0.7087, 0.0238, 0.5076], ["O", "1a", 0.7196, 0.2742, 0.3052], ["O", "1a", 0.9922, 0.5464, 0.7486], ["N", "1a", 0.02, 0.7614, 0.5635], ["N", "1a", 0.0265, 0.2648, 0.522], ["N", "1a", 0.029, 0.0815, 0.7962], ["N", "1a", 0.2137, 0.2602, 0.2539], ["N", "1a", 0.2223, 0.4934, 0.0101], ["N", "1a", 0.2517, 0.0729, 0.5511], ["N", "1a", 0.3091, 0.8099, 0.3206], ["N", "1a", 0.4965, 0.3027, 0.0137], ["N", "1a", 0.5143, 0.5243, 0.816], ["N", "1a", 0.5293, 0.5667, 0.3318], ["N", "1a", 0.7397, 0.7591, 0.7364], ["N", "1a", 0.7638, 0.3019, 0.824], ["N", "1a", 0.7904, 0.7998, 0.2726], ["N", "1a", 0.7949, 0.0449, 0.0563], ["N", "1a", 0.9826, 0.4974, 0.242], ["N", "1a", 0.9845, 0.7709, 0.0541]]}}, "values": {"formation_energy_eV_per_atom": -2.468, "energy_above_hull_meV_per_atom": 0, "cohesive_energy_eV_per_atom": 7.5, "band_gap_eV": 2.43, "gap_is_direct": false, "least_direct_gap_eV": 2.56, "density_g_per_cm3": 10.5, "volume_Å3_per_atom": 12.69, "magnetic_order": "none", "formation_energy_with_spin_orbit_eV_per_atom": -2.464, "band_gap_with_spin_orbit_eV": 2.41, "least_direct_gap_with_spin_orbit_eV": 2.55, "dimensions_of_bonding": 3, "is_polar": true, "nearest_neighbours_Å": {"Hf–N": 2.06, "Hf–O": 2.13}, "neighbours": {"Hf1, Hf6, Hf10 and Hf15": "5 N at 2.11 to 2.23 Å and 1 O at 2.22 to 2.34 Å", "Hf2, Hf4, Hf8, Hf9 and Hf11": "3 N at 2.06 to 2.22 Å and 3 O at 2.13 to 2.21 Å", "Hf3": "6 N at 2.14 to 2.26 Å", "Hf5, Hf7, Hf12 and Hf16": "4 N at 2.08 to 2.19 Å and 2 O at 2.20 to 2.36 Å", "Hf13": "4 N at 2.09 to 2.21 Å and 2 O at 2.21 and 2.25 Å [HfN₄O₂ octahedron, angles 77 to 105°]", "Hf14": "3 N (1 at 2.07 and 2 at 2.12 Å) and 3 O (1 at 2.18, 1 at 2.20 and 1 at 2.23 Å) [HfN₃O₃ octahedron, angles 78 to 104°]", "O1, O2, O3, O4, O5, O6, O7 and O8": "4 Hf at 2.13 to 2.36 Å", "N1, N2, N3, N4, N5, N7, N8, N9, N10, N11, N12, N13, N14, N15 and N16": "4 Hf at 2.06 to 2.26 Å", "N6": "4 Hf at 2.09 to 2.19 Å"}, "shortest_distances_of_other_pairs_Å": {"Hf–Hf": 3.19}, "lowest_mixture_of_other_formulas": [{"formula": "Hf3O3N2", "space_group": "Cmc2_1", "share_of_atoms": 0.533, "formation_energy_eV_per_atom": -2.988, "structure_is_from": "our own calculations"}, {"formula": "Hf3N4", "space_group": "Pnma", "share_of_atoms": 0.467, "formation_energy_eV_per_atom": -1.873, "structure_is_from": "the Materials Project"}], "energy_above_that_mixture_meV_per_atom": 0}, "notes_on_the_results": {"notes": ["Through its 0 to 3 O and 3 to 6 N, each Hf shares edges with 6 Hf, and corners with 6 Hf (Hf–N/O–Hf 120 to 132°).", "No moments survive from a start with parallel spins.", "The band gap is indirect, from a point near k = (0.37, −0.37, 0.31) to Γ. The least direct gap lies at Γ. Here k is in the reciprocal axes of the conventional cell."]}, "run_times": {"relaxation_and_ground_state": ["The learned potential PET-MAD, first guess at the structure, which DFT may not use (40 atoms): 15 s on 4 vCPUs (AMD EPYC).", "r²SCAN single point, 3 runs (40 atoms): from 15 s (18 k-points) to 75 s (96 k-points) on 16 vCPUs (AMD EPYC), summing to 2.3 min.", "r²SCAN relaxation (40 atoms, 3×3×3 k-mesh, 6 steps): 48 s on 16 vCPUs (AMD EPYC).", "r²SCAN single point with band energies, 3 runs (40 atoms, 3×3×3 k-mesh): from 35 s (bands at 17 k-points) to 98 s (bands at 127 k-points) on 16 vCPUs (AMD EPYC), summing to 2.9 min.", "r²SCAN+SOC single point with band energies (40 atoms, 18 k-points, bands at 14 k-points): 1.9 min on 16 vCPUs (AMD EPYC).", "Together these used 2.1 vCPU-hours."]}}